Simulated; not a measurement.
{"formula": "Sr3YbI8", "space_group": "Cm", "property": "orbital make-up of the electronic states", "method": {"name": "r²SCAN+rVV10, with Löwdin's projections of the states", "program": "our DFT code", "known_error": "In our tests on 61 crystals, our DFT code and VASP agreed within 0.05 eV on a centre and 1 point on a share nine times in ten, but another choice of orbitals often changes a share by 10 to 60% of itself, and typically moves a centre by 0.1 eV, or by 0.3 for an early metal's d and 0.7 for a metal's p."}, "notes": ["Our DFT code projects the states on free atoms' orbitals, made orthogonal by Löwdin's method, and our own script averages over energy, so counts and shares are approximate.", "A shell's centre is the mean energy of the middle 80% of its filled states, over all its element's atoms, and its marks are the means around their 10% and 90% points. Its count includes its share of the bonds, so a formally empty shell has one too.", "Energies are from the valence-band top, and states are counted down to −12 eV, or −17 for Yb 5d and I 5p. A shell may have gaps between its marks, so its centre is a mean and needn't be a level. Weight in a distant band can pull a mark far out, and the centre too.", "The shares of the highest filled and the lowest empty state are means over any states that are degenerate with them. Those within 0.3 eV can differ, since a flatter band nearby can outweigh that state.", "The rest of the states lies in shells that aren't named, such as most elements' outer s, or in no orbital, as between the atoms. Most metals' empty p shells aren't projected on, so their neighbours' counts and shares take in part of that weight.", "The empty d shell of Sr is projected on for the shares, and not for the counts.", "The d shells of Sr and Yb are wide enough to take in part of the neighbours' states, so their weight in the filled states can be too high.", "These states are calculated without spin–orbit coupling, which would split I 5p and Yb 4f.", "The remaining notes are on the crystal's structure and ground state.", "r²SCAN binds trivalent Yb too weakly, by about 0.6 eV for each Yb atom beyond its usual error, and divalent YbCl₂ by 0.4, in our tests against measurement.", "r²SCAN puts ytterbium's filled 4f states too high, so the real gap may be much wider than r²SCAN's.", "With spin–orbit coupling a gap in r²SCAN+rVV10 is usually too narrow, so it needn't be nearer the real one than the gap without."], "caution": "The crystal's structure or ground state is in some doubt; see the notes after the results.", "values": {"filled_shells": {"Yb 5d": {"electrons_per_atom": 1.5, "centre_eV": null, "lower_mark_eV": null, "upper_mark_eV": -3.7}, "Yb 4f": {"electrons_per_atom": 14.0, "centre_eV": -0.01, "lower_mark_eV": -0.1, "upper_mark_eV": 0.0}, "I 5p": {"electrons_per_atom": 5.6, "centre_eV": -4.25, "lower_mark_eV": -5.4, "upper_mark_eV": -3.2}}, "shares_within_0.3_eV_of_the_valence_band_top_percent": {"Yb 4f": 99}, "shares_within_0.3_eV_of_the_conduction_band_bottom_percent": {"Sr 4d": 60, "Yb 5d": 12, "I 5p": 4, "the rest": 23}, "shares_of_the_highest_filled_state_percent": {"Yb 4f": 99, "I 5p": 1}, "shares_of_the_lowest_empty_state_percent": {"Sr 4d": 60, "Yb 5d": 10, "I 5p": 3, "the rest": 26}}, "structure": {"cell": {"a": 12.374, "b": 10.034, "c": 9.372, "beta": 121.16}, "sites": [["Sr", "2a", 0, 0, 0], ["Sr", "4b", 0.04, 0.2611, 0.4983], ["Yb", "2a", 0.4392, 0, 0.8719], ["I", "2a", 0.1644, 0, 0.7922], ["I", "2a", 0.3289, 0, 0.3105], ["I", "2a", 0.6554, 0, 0.7947], ["I", "2a", 0.904, 0, 0.2789], ["I", "4b", 0.0671, 0.3007, 0.1625], ["I", "4b", 0.3561, 0.2729, 0.6637]], "relaxed_in": "r²SCAN+rVV10", "starting_structure": "a calculated one from the Alexandria database"}, "ground_state": {"method": "r²SCAN+rVV10", "program": "our DFT code", "energy_above_hull_meV_per_atom": 39, "magnetic_order": "none"}, "notes_on_the_results": {"notes": ["Part of Yb 5d lies far down, among the s bands, which pull its lower mark down to −14.5 eV, and can pull its centre too, which comes out at −7.03 eV, so neither is given as a value.", "The remaining notes are on the crystal's structure and ground state.", "Started from a learned potential's guess instead, DFT relaxes the crystal into another form, with space group Cm and 40.76 Å³ per atom, which is 19 meV per atom lower, and which the energy above the hull doesn't count."]}, "run_times": {"this_property": ["Our DFT code, r²SCAN+rVV10 single point with density of states, 2 runs (12 atoms, 48 k-points, 448-point k-mesh for the density of states): 64 s to 7.6 min each on 16 vCPUs.", "Of these, the runs added for the analysis of the shells (methods run: r²SCAN+rVV10) used 17 vCPU-minutes.", "Of these, the runs added for the analysis of the band edges (methods run: r²SCAN+rVV10) used 2.0 vCPU-hours.", "A calculation may also rest on runs that weren't added for it."]}}